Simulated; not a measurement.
{"formula": "GaAlAs2", "space_group": "P-4m2", "property": "barrier to an ion's migration", "of": {"ion": "Al", "charge": 3, "mechanism": "interstitial", "path": "the easiest"}, "method": {"name": "HSE06 in a supercell, on paths from nudged elastic bands in the learned potential PET-MAD", "program": "Our DFT code, with UPET 0.3.1 and ASE 3.30 for the paths", "known_error": "In our tests on 21 barriers of charged defects in insulators, nearly all of them vacancies, HSE06 missed the measured one by 0.16 eV on average and was too low in 17, where r²SCAN missed by 0.13 eV; none of those had a charge of over 2, for which supercells err more."}, "notes": ["The barrier is the least energy, above the lowest form of one isolated interstitial, at which the hops that were found join into an endless path. The energy to make the interstitial, its binding to other defects, and zero-point motion are left out.", "The supercell has 64 atoms and repeats every 11.4 Å, with the crystal's lattice held. The interstitial is made by adding Al³⁺, against a uniform background charge, so no polaron goes with it. A real interstitial may take a lower charge than that. The lattice is r²SCAN's, and HSE06's own could give another barrier. The potential has no notion of charge, so its own energies may be those of another charge.", "The potential's own values, the hops' lengths and the size corrections come from structures that the learned potential PET-MAD relaxed and DFT didn't. The potential was trained on r²SCAN, and has no notion of charge.", "Each energy has its own size correction, for the strain between the defect and its periodic copies, which the potential finds in a cell of 320 atoms.", "HSE06 samples the supercell's whole zone with one special k-point.", "Fixed settings of the search for hops, unless a run says otherwise: BFGS relaxes the defect's forms to 0.015 eV/Å or for 150 steps, whichever comes first. A band starts with 5 to 9 images between its ends, and has springs of 1 eV/Å² and the improved tangent. FIRE moves it to 0.3 eV/Å or for 25 steps, and then, with its top image climbing and looser limits for the others, to 0.04 eV/Å or for 80 steps. A band that passes a resting place is split there. A top image that hasn't settled is then moved on its own, by BFGS. A hop is given up if its ends relax to other places, if over 0.12 eV/Å is left on its top image, or if an atom jumps over 2.2 Å between images. In a larger cell BFGS relaxes each form and saddle to 0.01 eV/Å or for 110 steps, with a saddle kept from moving along its band. Any band still running 120 minutes into the search is stopped, and so is any relaxation at 180 minutes.", "Fixed settings of DFT's correction of a hop: it takes up to 10 quasi-Newton steps, which start from the potential's force constants and move no atom over 0.2 Å. They end once the next is predicted to change the energy by under 0.02 eV, or 0.06 after the last that is allowed, and that change is added. A saddle whose first forces reach 0.15 eV/Å (rms) is also tested by a step off it, if any step is left. HSE06 takes its own such steps after the semilocal functional's, from that one's geometry and force constants wherever it has settled the cell.", "The remaining notes are on the crystal's structure and ground state.", "The gap in r²SCAN is typically 20 to 30% too narrow, by our tests."], "caution": "Some of these results are doubtful; see the notes after them.", "values": {"barrier_eV": 1.02, "path_crosses_the_crystal": "in the ab plane", "hops_calculated_in_DFT": [{"between": "form B and form C", "length_Å": 2.37, "direction": "along ⟨201⟩", "saddle_above_the_lowest_form_eV": 1.02}, {"between": "form A and form C", "length_Å": 2.52, "direction": "along ⟨201⟩", "saddle_above_the_lowest_form_eV": 1.11}], "energy_above_the_lowest_form_eV": {"form A": 0.0, "form B": 0.08}, "neighbours_of_the_moving_ion": {"at_the_limiting_saddle": "3 As at 2.44 Å, 2 Ga at 2.63 Å and 1 Al at 2.66 Å", "nearest_other_atom_there": "Al at 3.45 Å", "nearest_As_there_had_they_not_moved": "2.36 to 2.42 Å"}, "size_correction_in_the_barrier_eV": -0.01, "by_the_learned_potential_alone": {"barrier_eV": 0.97, "energies_along_the_limiting_hop_without_size_correction_eV": [0.17, 0.37, 0.83, 0.98, 0.77, 0.38, 0.28], "limiting_hop_bows_by_Å": 0.0}}, "structure": {"cell": {"a": 4.013, "c": 5.668}, "sites": [["Ga", "1a", 0, 0, 0], ["Al", "1c", 0.5, 0.5, 0.5], ["As", "2g", 0, 0.5, 0.2507]], "relaxed_in": "r²SCAN", "starting_structure": "an ordered model of a disordered alloy, made by putting other elements into a structure from the Materials Project or the Crystallography Open Database and relaxing it with the learned potential PET-OMat"}, "ground_state": {"method": "r²SCAN", "program": "our DFT code", "energy_above_hull_meV_per_atom": 4, "magnetic_order": "none"}, "repeats": [{"of": "a search for hops corrected in HSE06", "report": ["Barrier for interstitial Al, with the same supercell's interstitial and saddle calculated again in HSE06 by VASP, and not relaxed again: 1.01 eV. The barrier includes the same −0.01 eV for the cell's size, from structures that the potential relaxed and DFT didn't. Whether the interstitial gives up its charge to the crystal's bands was tested only in our DFT code.", "Only the energies of the lowest interstitial and the limiting saddle were repeated, at one k-point, on our DFT code's structures. The hops, and any correction for the cell's size, come from structures that the potential relaxed and DFT didn't."]}], "notes_on_the_results": {"notes": ["As the potential relaxes it, without DFT, the interstitial can rest in several forms. Form A is at (0.00, 0.00, 0.50), with 4 As at 2.49 Å, 4 Al at 2.93 Å and 2 Ga at 2.97 Å. Form B, which is 0.14 eV higher, is at (0.50, 0.50, 0.00), with 4 As at 2.48 Å, 2 Al at 2.95 Å and 4 Ga at 2.98 Å. Form C, which is 0.36 eV higher, is at (0.50, 0.00, 0.23), with 2 Ga at 2.61 Å, 2 Al at 2.65 Å and 6 As at 2.74 to 2.98 Å.", "For comparison, r²SCAN by our DFT code puts the limiting saddle 1.00 eV above the same form of the interstitial, with the same correction for the cell's size, where HSE06 has 1.02.", "On the interstitial and the saddle as r²SCAN had relaxed them, HSE06 found forces of 0.06 and 0.05 eV/Å (rms), so small that the gain from relaxing was only estimated.", "HSE06's barrier was sought only for the easiest path. In the semilocal functional, the easiest path takes 1.00 eV, and joining hops into one network in all three directions takes 1.10 eV, by a calculation that rests partly on structures which only the potential relaxed.", "In the supercell the potential has 0.98 eV for the saddle that limits its own easiest path, and on the same structures, with no atom moved, a second potential, PET-OMat, has 1.02 eV.", "The search follows a limited number of forms and hops, and can miss a lower path. Of 4 candidate hops, 3 were followed to a saddle."]}, "run_times": {"this_property": ["Our DFT code, HSE06 single point, 6 runs: from 6 s (4 atoms, 64 k-points) to 87 s (65 atoms, 1 k-point, charged cell) on 16 vCPUs (AMD EPYC), summing to 6.8 min.", "Our DFT code, r²SCAN single point, 12 runs: from 3 s (4 atoms, 64 k-points) to 37 s (65 atoms, 1 k-point, charged cell) on 4 vCPUs, summing to 5.7 min.", "The learned potential PET-MAD, relaxations and nudged elastic bands for an interstitial's hops (65 atoms, at least 3 paths, minima and saddles relaxed again with 321 atoms): 2.2 min on 16 vCPUs (AMD EPYC).", "The learned potential PET-MAD, finite-difference Hessian to precondition DFT's steps, 4 runs (65 atoms): 38 to 42 s each on 4 vCPUs (Intel Xeon), summing to 2.6 min.", "Together these used 3.0 vCPU-hours."]}}